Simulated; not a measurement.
{"formula": "NaNiIrO4", "space_group": "Imma", "property": "effective masses", "method": {"name": "r²SCAN+U without spin–orbit coupling or phonons, as the bare bands' conductivity masses, averaged over each edge's carriers at 300 K", "program": "The DFT code and BoltzTraP2 26.3.1", "known_error": "We have no test on magnets, whose masses depend strongly on the functional and the U."}, "notes": ["A carrier's mass is the harmonic mean over directions.", "The distance to the next band is the least at one k-point, among the states within 0.1 eV of the edge.", "A density-of-states mass is that of one band with both spins which would hold as many carriers.", "The moments are held in their order, which a real crystal may have lost at 300 K. Another order, even of nearly the same energy, can halve or double a heavy mass.", "These masses can depend strongly on the U, and with the same U two codes differed by a quarter in one of our tests. Real carriers in such a crystal may hop as small polarons, which are left out.", "Coordinates of k are in the reciprocal axes of the conventional cell.", "The remaining notes are on the crystal's structure and ground state.", "The ground state's two gaps alone don't show whether spin–orbit coupling has inverted the bands.", "With spin–orbit coupling a gap in r²SCAN+U is usually too narrow, unless the bands are inverted, so it needn't be nearer the real one than the gap without.", "The magnetic orders were compared without spin–orbit coupling, which is strong on Ir, and can change which is lowest.", "r²SCAN+U can choose the wrong magnetic order, or give one to a crystal that really has none."], "caution": "Some of these results are doubtful; see the notes after them.", "structure": {"cell": {"a": 6.151, "b": 6.295, "c": 8.632}, "sites": [["Na", "4e", 0, 0.25, 0.6374], ["Ni", "4c", 0.25, 0.25, 0.25], ["Ir", "4a", 0, 0, 0], ["O", "8h", 0, 0.0407, 0.2206], ["O", "8i", 0.2041, 0.25, 0.003]], "relaxed_in": "r²SCAN+U (U = 2.4 eV on Ni)", "starting_structure": "a calculated one from the Alexandria database"}, "values": {"electron_mass_mₑ": 0.72, "electron_masses_by_direction_mₑ": {"along c": 0.28, "along a": 1.8, "along b": 9.3}, "electron_density_of_states_mass_mₑ": 1.1, "effective_density_of_conduction_states_at_300_K_per_cm3": 2.8e+19, "conduction_bottom_at": "zone-boundary point k = (0, 0, 1)", "distance_to_the_next_conduction_band_of_its_spin_eV": 0.23, "distance_to_the_conduction_bottom_of_the_other_spin_eV": 2.38, "hole_mass_mₑ": 1.7, "hole_masses_by_direction_mₑ": {"along b": 0.64, "along a": 6.1, "along c": 46}, "hole_density_of_states_mass_mₑ": 6.2, "effective_density_of_valence_states_at_300_K_per_cm3": 3.8e+20, "valence_top_at": "near k = (0.52, 0.44, 0.37)", "distance_to_the_next_valence_band_of_its_spin_eV": 0.0, "distance_to_the_valence_top_of_the_other_spin_eV": 0.05}, "ground_state": {"method": "r²SCAN+U", "program": "dft", "energy_above_hull_meV_per_atom": 36, "magnetic_order": "ferrimagnetic"}, "notes_on_the_results": {"notes": ["Spin–orbit coupling, which is left out, takes much of r²SCAN+U's gap, so the real masses may be far from these, and even several times lighter.", "HSE06 puts the valence top at zone-boundary point k = (0, 0, 1), so the holes' masses may differ from these.", "The gap of these bands, 0.33 eV, is well under HSE06's, 0.99, but HSE06 can overstate the gaps of such compounds, so either may be the nearer.", "The real crystal may be a metal, without these band edges.", "The remaining notes are on the crystal's structure and ground state.", "The crystal has moments on Ir, which has no U, and in our tests on such compounds the gap in r²SCAN+U was typically a third of HSE06's."]}, "run_times": {"this_property": ["r²SCAN+U single point with band energies, 7 runs (14 atoms, 6×6×6 k-mesh, spin-polarised): from 9 s (bands at 1 k-point) to 29 s (bands at 280 k-points) on 16 vCPUs, summing to 2.3 min.", "BoltzTraP2, band interpolation and Boltzmann transport (14 atoms, 9 bands, 820 irreducible k-points): 27 s on 4 vCPUs (AMD EPYC).", "Together these used 39 vCPU-minutes."]}}